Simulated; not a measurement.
{"formula": "NaH", "space_group": "Fm-3m", "property": "relaxed structure and ground state", "method": {"name": "PBEsol", "program": "dft", "in_general": "The crystal is relaxed with density functional theory in a plane-wave PAW code, using PBEsol, a GGA functional, with spin. DFT starts from a learned potential's guess (PET-MAD or PET-OMat) where that lies near the starting structure, and from the starting structure too where the guess goes far. A few collinear magnetic orders are tried wherever a moment survives, and the relaxation keeps the starting symmetry unless such an order lowers it. All this is at 0 K, for perfectly ordered crystals, without zero-point energy, spin–orbit coupling, a Hubbard U or long-range dispersion forces."}, "structure": {"cell": {"a": 4.79}, "sites": [["Na", "4a", 0, 0, 0], ["H", "4b", 0.5, 0.5, 0.5]], "relaxed_in": "PBEsol", "starting_structure": "a measured one from the Crystallography Open Database", "before_relaxation": {"space_group": "Fm-3m", "cell": {"a": 4.88}, "sites": [["Na", "4a", 0, 0, 0], ["H", "4b", 0.5, 0.5, 0.5]]}}, "values": {"volume_Å3_per_atom": 13.74, "density_g_per_cm3": 1.45, "formation_energy_eV_per_atom": -0.216, "band_gap_eV": 3.61, "least_direct_gap_eV": 4.52, "magnetic_order": "none"}, "measured": ["Measured at an unlisted temperature: a = 4.880 Å (Wyckoff, Crystal Structures, volume 1, 1963; COD 9008680). The relaxed volume is 5.4% smaller."], "notes_on_the_results": {"notes": ["Relaxed NaH: space group Fm-3m, 2 atoms in the primitive cell, 13.74 Å³ per atom, 1.45 g/cm³", "Neighbours: Na has 6 H at 2.40 Å [NaH₆ octahedron]. H has 6 Na at 2.40 Å. The shortest Na–Na distance is 3.39 Å.", "Formation energy: −0.216 eV per atom, from bcc Na (space group Im-3m) and H₂ molecules.", "Magnetism: no moments survive from a start with parallel spins.", "Band gap (PBEsol): 3.61 eV, indirect, from W to L. The least direct gap is 4.52 eV, at L."]}, "run_times": {"this_calculation": ["PBEsol single point, 2 runs (2 atoms): 1 s (7×7×7 k-mesh, spin-polarised) and 1 s (11×11×11 k-mesh) on 4 vCPUs (Intel Xeon).", "PBEsol relaxation (2 atoms, 7×7×7 k-mesh, 3 steps): 1 s on 4 vCPUs (Intel Xeon).", "PBEsol single point with band energies, 2 runs (2 atoms, 7×7×7 k-mesh): 1 s (bands at 74 k-points) and 1 s (bands at 6 k-points) on 4 vCPUs (Intel Xeon).", "Together these used 20 vCPU-seconds."]}}